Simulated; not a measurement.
{"formula": "Fe2Pd3Au3", "space_group": "Pmmm", "property": "orbital make-up of the electronic states", "method": {"name": "r²SCAN, with Löwdin's projections of the states", "program": "our DFT code", "known_error": "In our tests on 61 crystals, our DFT code and VASP agreed within 0.05 eV on a centre and 1 point on a share nine times in ten, but another choice of orbitals often changes a share by 10 to 60% of itself, and typically moves a centre by 0.1 eV, or by 0.3 for an early metal's d and 0.7 for a metal's p."}, "notes": ["Our DFT code projects the states on free atoms' orbitals, made orthogonal by Löwdin's method, and our own script averages over energy, so counts and shares are approximate.", "A shell's centre is the mean energy of the middle 80% of its filled states, over all its element's atoms, and its marks are the means around their 10% and 90% points. Its count includes its share of the bonds, so a formally empty shell has one too.", "Energies are from the Fermi level, and states are counted down to −12 eV. A shell may have gaps between its marks, so its centre is a mean and needn't be a level. Weight in a distant band can pull a mark far out, and the centre too.", "Densities of states are of both spins, and are converged to about 5%, except beside narrow peaks and in dips. Those at the Fermi level are averaged over about 0.1 eV, so beside a steep edge they take in its tail.", "The rest of the states lies in shells that aren't named, such as most elements' outer s, or in no orbital, as between the atoms. Most metals' empty p shells aren't projected on, so their neighbours' counts and shares take in part of that weight.", "These states are calculated without spin–orbit coupling, which would split Au 5d.", "The remaining notes are on the crystal's structure and ground state.", "r²SCAN puts the magnetic metals Cr, Fe and Co too low in energy beside many of their compounds, so one that has been made can seem unstable, most of all where that element is among its competing phases.", "r²SCAN can give a metal moments that are too large, or that the real one lacks, and can choose the wrong order."], "structure": {"cell": {"a": 3.992, "b": 3.993, "c": 7.72}, "sites": [["Fe", "2q", 0, 0, 0.2405], ["Pd", "1b", 0.5, 0, 0], ["Pd", "1e", 0, 0.5, 0], ["Pd", "1g", 0, 0.5, 0.5], ["Au", "1d", 0.5, 0, 0.5], ["Au", "2t", 0.5, 0.5, 0.2463]], "relaxed_in": "r²SCAN", "starting_structure": "a calculated one from the Materials Project"}, "values": {"filled_shells": {"Fe 3d": {"electrons_per_atom": 6.4, "centre_eV": -3.87, "lower_mark_eV": -5.9, "upper_mark_eV": -1.0}, "Pd 4d": {"electrons_per_atom": 9.4, "centre_eV": -3.04, "lower_mark_eV": -5.6, "upper_mark_eV": -1.4}, "Au 5d": {"electrons_per_atom": 9.7, "centre_eV": -4.95, "lower_mark_eV": -6.6, "upper_mark_eV": -2.4}}, "states_at_the_fermi_level_per_eV_per_atom": 0.37, "mean_states_per_eV_per_atom_in_ranges_from_the_fermi_level": {"−1.5 to 0 eV": 0.66, "−0.3 to 0 eV": 0.31, "0 to 0.3 eV": 0.69, "0 to 1.5 eV": 0.77}, "shares_at_the_fermi_level_percent": {"Fe 3d": 52, "Pd 4d": 16, "Au 5d": 6, "the rest": 26}, "states_at_the_fermi_level_per_eV_per_atom_of_its_element": {"Fe 3d": 0.76, "Pd 4d": 0.16, "Au 5d": 0.063}}, "ground_state": {"method": "r²SCAN", "program": "our DFT code", "energy_above_hull_meV_per_atom": 34, "magnetic_order": "antiferromagnetic"}, "notes_on_the_results": {"notes": ["Within 1.5 eV of the Fermi level the density of states, per eV and atom and averaged over about 0.1 eV, is highest (1.56) at +0.55 eV. It stays above half of that from +0.18 to +0.72 eV. Within 1.5 eV of the Fermi level it is lowest (0.29) at −0.25 eV."]}, "run_times": {"this_property": ["Our DFT code, r²SCAN single point with density of states (16 atoms, 225 k-points, 1,377-point k-mesh for the density of states, spin-polarised): 77 s on 16 vCPUs (AMD EPYC)."]}}